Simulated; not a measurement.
{"formula": "C12H19N5O2", "space_group": "P-1", "property": "orbital make-up of the electronic states", "method": {"name": "r²SCAN+rVV10, with Löwdin's projections of the states", "program": "our DFT code", "known_error": "In our tests on 61 crystals, our DFT code and VASP agreed within 0.05 eV on a centre and 1 point on a share nine times in ten, but another choice of orbitals often changes a share by 10 to 60% of itself, and typically moves a centre by 0.1 eV, or by 0.3 for an early metal's d and 0.7 for a metal's p."}, "notes": ["Our DFT code projects the states on free atoms' orbitals, made orthogonal by Löwdin's method, and our own script averages over energy, so counts and shares are approximate.", "A shell's centre is the mean energy of the middle 80% of its filled states, over all its element's atoms, and its marks are the means around their 10% and 90% points. Its count includes its share of the bonds, so a formally empty shell has one too.", "What a shell has below the lowest energy that is counted, as in the 2s bands of N, O and F, is left out, so its count can be short.", "Energies are from the valence-band top, and states are counted down to −12 eV. A shell may have gaps between its marks, so its centre is a mean and needn't be a level. Weight in a distant band can pull a mark far out, and the centre too.", "The shares of the highest filled and the lowest empty state are means over any states that are degenerate with them. Those within 0.3 eV can differ, since a flatter band nearby can outweigh that state.", "The rest of the states lies in shells that aren't named, such as most elements' outer s, or in no orbital, as between the atoms.", "The remaining notes are on the crystal's structure and ground state.", "In a crystal of molecules, the gap in r²SCAN+rVV10 was typically 35 to 45% narrower than by G₀W₀ in our tests."], "values": {"filled_shells": {"C 2p": {"electrons_per_atom": 2.6, "centre_eV": -6.16, "lower_mark_eV": -9.4, "upper_mark_eV": -3.1}, "H 1s": {"electrons_per_atom": 0.7, "centre_eV": -5.93, "lower_mark_eV": -9.6, "upper_mark_eV": -2.8}, "O 2p": {"electrons_per_atom": 4.5, "centre_eV": -3.93, "lower_mark_eV": -7.6, "upper_mark_eV": -1.2}, "N 2p": {"electrons_per_atom": 3.2, "centre_eV": -5.01, "lower_mark_eV": -9.5, "upper_mark_eV": -0.4}}, "shares_within_0.3_eV_of_the_valence_band_top_percent": {"N 2p": 57, "C 2p": 20, "O 2p": 10, "H 1s": 9, "the rest": 5}, "shares_within_0.3_eV_of_the_conduction_band_bottom_percent": {"C 2p": 47, "N 2p": 41, "H 1s": 3, "O 2p": 2, "the rest": 6}, "shares_of_the_highest_filled_state_percent": {"N 2p": 59, "C 2p": 23, "H 1s": 10, "O 2p": 4, "the rest": 4}, "shares_of_the_lowest_empty_state_percent": {"C 2p": 47, "N 2p": 41, "H 1s": 4, "O 2p": 1, "the rest": 7}}, "structure": {"cell": {"a": 7.691, "b": 9.332, "c": 9.577, "alpha": 102.98, "beta": 110.28, "gamma": 102.93}, "sites": [["C", "2i", 0.0313, 0.3401, 0.0426], ["C", "2i", 0.0527, 0.2001, 0.0927], ["C", "2i", 0.0912, 0.9927, 0.7225], ["C", "2i", 0.0946, 0.1074, 0.3126], ["C", "2i", 0.102, 0.1433, 0.7017], ["C", "2i", 0.2497, 0.5104, 0.2937], ["C", "2i", 0.2604, 0.7975, 0.7343], ["C", "2i", 0.2649, 0.0676, 0.3906], ["C", "2i", 0.2864, 0.3768, 0.3511], ["C", "2i", 0.2869, 0.4123, 0.7641], ["C", "2i", 0.4411, 0.2375, 0.8786], ["C", "2i", 0.4495, 0.0755, 0.8262], ["H", "2i", 0.0002, 0.315, 0.9178], ["H", "2i", 0.0875, 0.8952, 0.9695], ["H", "2i", 0.0903, 0.6283, 0.9392], ["H", "2i", 0.1272, 0.5397, 0.3128], ["H", "2i", 0.1539, 0.7333, 0.6126], ["H", "2i", 0.1619, 0.1602, 0.059], ["H", "2i", 0.1901, 0.4154, 0.6514], ["H", "2i", 0.2259, 0.7353, 0.8101], ["H", "2i", 0.2368, 0.4604, 0.8531], ["H", "2i", 0.3186, 0.4062, 0.4763], ["H", "2i", 0.3491, 0.8958, 0.469], ["H", "2i", 0.3802, 0.6142, 0.3551], ["H", "2i", 0.4062, 0.8026, 0.7409], ["H", "2i", 0.4373, 0.4836, 0.7975], ["H", "2i", 0.4158, 0.3571, 0.3372], ["H", "2i", 0.4198, 0.2607, 0.9886], ["H", "2i", 0.4214, 0.6775, 0.0997], ["H", "2i", 0.4398, 0.9433, 0.0776], ["H", "2i", 0.4924, 0.0613, 0.7275], ["O", "2i", 0.2065, 0.4701, 0.1292], ["O", "2i", 0.4399, 0.1498, 0.4335], ["N", "2i", 0.0531, 0.8188, 0.3631], ["N", "2i", 0.112, 0.2386, 0.2626], ["N", "2i", 0.2291, 0.9284, 0.4165], ["N", "2i", 0.2606, 0.9581, 0.7805], ["N", "2i", 0.2834, 0.2539, 0.7521]], "relaxed_in": "r²SCAN+rVV10", "starting_structure": "a measured one from the Crystallography Open Database"}, "ground_state": {"method": "r²SCAN+rVV10", "program": "our DFT code", "energy_above_hull_meV_per_atom": 214, "magnetic_order": "none"}, "notes_on_the_results": {"notes": ["The remaining notes are on the crystal's structure and ground state.", "Its volume ends 7% smaller than in the measured structure from which it began. The calculation leaves out thermal and zero-point expansion."]}, "run_times": {"this_property": ["Our DFT code, r²SCAN+rVV10 single point with density of states (76 atoms, 36 k-points, 392-point k-mesh for the density of states): 2.7 min on 16 vCPUs (AMD EPYC)."]}}